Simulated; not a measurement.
{"formula": "CrSi", "space_group": "P2_13", "property": "pair of antisites", "of": {"defect": "Cr and Si on each other's sites", "charge": 0}, "method": {"name": "r²SCAN supercell, relaxed in a fixed cell", "program": "dft", "known_error": "It wasn't checked against measurement; in seven tests a larger cell changed it by up to 0.34 eV, and may change it by more where the two atoms aren't neighbours or leave their sites."}, "notes": ["Those differ slightly, which adds to the error of any difference between the runs, and can by itself fail a check.", "Two nearby atoms of unlike elements, from among Cr and Si, were exchanged in a ferrimagnetic supercell of 72 atoms that repeats every 10.4 Å, and all atoms were relaxed in the fixed cell.", "The remaining notes are on the crystal's structure and ground state.", "r²SCAN puts the magnetic metals Cr, Fe and Co too low in energy beside many of their compounds, so one that has been made can seem unstable, most of all where that element is among its competing phases.", "r²SCAN can give a metal moments that are too large, or that the real one lacks, and can choose the wrong order."], "caution": "The crystal's structure or ground state is in some doubt; see the notes after the results.", "values": {"energy_to_exchange_two_nearby_atoms_eV": 1.49}, "structure": {"cell": {"a": 4.621}, "sites": [["Cr", "4a", 0.1114, 0.1114, 0.1114], ["Si", "4a", 0.4039, 0.4039, 0.4039]], "relaxed_in": "r²SCAN", "starting_structure": "a measured one from the Crystallography Open Database"}, "ground_state": {"method": "r²SCAN", "program": "dft", "energy_above_hull_meV_per_atom": 70, "magnetic_order": "ferrimagnetic", "kind_of_order_is_decided_in_this_method": false}, "notes_on_the_results": {"notes": ["The cheapest pair is Cr–Si (2.33 Å), whose exchange takes 1.49 eV.", "The mean distance to the atoms that were nearest to each site goes from 2.47 to 2.53 Å with Si on Cr's site (1 Cr and 6 Si, which end at 2.43 to 2.59 Å) and from 2.48 to 2.52 Å with Cr on Si's site (1 Si and 6 Cr, which end at 2.40 to 2.64 Å).", "The exchanged atoms' moments: Cr −2.0 μB, against +1.5 on its own site. Each is counted in a sphere whose size follows the atom's shortest bond, so part of a change can come from that. It changes the crystal's net moment by +2.53 μB.", "A learned potential (PET-OMat) gave DFT its first guesses, and found no other low minimum by pushing the atoms around this pair, leaving aside any in which it goes back. Also relaxed: Cr–Si (2.42 Å), 0.17 eV higher; Cr–Si (2.38 Å), 0.38 eV higher; Cr–Si (2.46 Å), 0.44 eV higher; Cr–Si (2.44 Å), 0.51 eV higher; Cr–Si (2.59 Å), 0.95 eV higher; Cr–Si (2.53 Å), 1.10 eV higher; Cr–Si (2.56 Å), 1.15 eV higher; Cr–Si (2.60 Å), 1.30 eV higher. That comparison is only on the relaxation's coarser k-points.", "The remaining notes are on the crystal's structure and ground state.", "The magnetic order is undecided, since the lowest states are too close to rank with confidence.", "In its magnetic order, a distortion strains the crystal by up to 0.7% and shifts atoms by up to 0.05 Å, which is averaged out in the structure that is given."]}, "run_times": {"this_property": ["The learned potential PET-OMat, relaxations of a supercell with an antisite pair (72 atoms, 9 defect positions): 33 s on 16 vCPUs (AMD EPYC).", "r²SCAN relaxation in a fixed cell, 3 runs (72 atoms, 3×3×3 k-mesh, spin-polarised): from 1.9 min (6 steps) to 4.5 min (8 steps) on 16 vCPUs (AMD EPYC), summing to 9.3 min.", "r²SCAN single point (72 atoms, 3×3×3 k-mesh, spin-polarised): 85 min on 4 vCPUs (Intel Xeon Platinum 8259CL).", "r²SCAN single point, 5 runs (72 atoms, 3×3×3 k-mesh, spin-polarised): 39 s to 4.5 min each on one H100 GPU, summing to 13 min.", "r²SCAN single point (72 atoms, 3×3×3 k-mesh, spin-polarised): 10 min on 16 vCPUs (AMD EPYC).", "r²SCAN single point, 2 runs (72 atoms, 3×3×3 k-mesh, spin-polarised): 14 to 30 min each on 32 vCPUs.", "r²SCAN relaxation in a fixed cell, with its SCF unconverged, 5 runs (72 atoms, 3×3×3 k-mesh, spin-polarised): from 19 min to 51 min (1 step) on 16 vCPUs, summing to 3.0 h.", "r²SCAN relaxation in a fixed cell, with its SCF unconverged, 2 runs (72 atoms, 3×3×3 k-mesh, spin-polarised): 76 to 84 s each on one H100 GPU.", "r²SCAN relaxation in a fixed cell, 6 runs (72 atoms, 3×3×3 k-mesh, spin-polarised): from 51 min (6 steps) to 2.2 h (13 steps) on 32 vCPUs (AMD EPYC), summing to 8.1 h.", "r²SCAN relaxation in a fixed cell (72 atoms, 3×3×3 k-mesh, spin-polarised, 11 steps): 18 min on one H100 GPU.", "r²SCAN single point, with its SCF unconverged, 3 runs (72 atoms, 3×3×3 k-mesh, spin-polarised): 19 to 26 min each on 16 vCPUs (AMD EPYC), summing to 66 min.", "r²SCAN single point, 2 runs (8 atoms, spin-polarised): 10 s (243 k-points) and 24 s (1,458 k-points) on 16 vCPUs.", "r²SCAN single point (72 atoms, 162 k-points, spin-polarised): 11 min on 32 vCPUs (Intel Xeon).", "Together these used 365 vCPU-hours and 35 min of an H100.", "Its runs, timed or not, include those on the perfect crystal."]}}